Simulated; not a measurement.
{"formula": "ZnZr6N4", "space_group": "Cmcm", "property": "band gap", "method": {"name": "HSE06, without phonons or spin–orbit coupling", "program": "dft", "known_error": "In our tests HSE06 closed several narrow gaps, of up to 0.3 eV, and an optical one of 0.75 eV. A zero can also be false where the real crystal has a lower symmetry."}, "notes": ["The calculation keeps the crystal's symmetry, so it could miss a gap that needs orbitals or charges to order, or atoms to pair."], "values": {"band_gap_eV": 0.0}, "structure": {"cell": {"a": 3.319, "b": 11.044, "c": 17.141}, "sites": [["Zn", "4c", 0, 0.1588, 0.25], ["Zr", "4a", 0, 0, 0], ["Zr", "4c", 0, 0.8509, 0.25], ["Zr", "8f", 0, 0.2774, 0.0799], ["Zr", "8f", 0, 0.4631, 0.6497], ["N", "8f", 0, 0.0937, 0.6206], ["N", "8f", 0, 0.3617, 0.539]], "relaxed_in": "r²SCAN", "starting_structure": "a calculated one from the Alexandria database"}, "ground_state": {"method": "r²SCAN", "program": "dft", "energy_above_hull_meV_per_atom": 18, "band_gap_eV": 0.0, "magnetic_order": "none"}, "run_times": {"this_property": ["HSE06 single point with band energies (22 atoms, 54 k-points, bands at 12 k-points): 7.5 min on 16 vCPUs (AMD EPYC)."]}}